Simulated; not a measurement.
{"material": "amorphous SiO₂/largely crystalline HfO₂ with an oxide layer of 50% Mo and 50% Y", "family": "dipole layers between amorphous silica and largely crystalline hafnia", "design": {"dopant": "Y", "codopant": "Mo", "share": 50}, "added_cations_1e14_per_cm2": {"Mo": 3.63, "Y": 3.63}, "method": "Learned potentials made this structure. NEP89 quenched the two films, and PET-MAD relaxed them, and then, with every mass set to 25 u, melted the middle of the stack at 5000 K, held it at 3200 K for 4.5 ps, cooled it to 1400 K in 9 ps and then to 100 K, and relaxed it. r²SCAN at 500 eV (PAW, Γ point, dipole correction) then relaxed it for up to 12 steps, towards 0.12 eV/Å. Atoms tagged 0 stayed where the potentials put them, and those tagged 2 moved as one body. The undoped stacks' and crystalline oxides' values were calculated beforehand in the DFT code, with the same PAW files. A threshold shift is the vacuum step of a blank, which is the same stack with a layer of HfO₂, less this stack's.", "check_against_measurements": "This method missed its check: for six elements, differences between mean shifts were 0.32 V off, where 0.25 was allowed and predicting no change gives 0.44. That supports a large change's direction, and not its size. The other quantities are unchecked. No measured shift was compared for Mo. Measured with Y alone, in other stacks: −0.14 V for 0.1 nm of its oxide, and −0.22 V for 0.7 nm (Zheng et al., IEEE Transactions on Electron Devices, 2022).", "limits": "There is no silicon channel, gate metal or fixed charge, and the layer was put at the interface by hand. The potentials have no explicit long-range electrostatics. PET-MAD's energies favour large dipoles more than r²SCAN's do, so it probably exaggerates differences between layers. The slab's free faces can set its gap. The melt's height is fixed by an assumed volume for each oxide, which the added thickness mostly repeats.", "note": "This is one small glass. Its step scatters from glass to glass by 0.6 to 1.2 V, depending on the layer, so only the mean of many is a prediction. A state's shares are as the DFT code divides it among the atoms, and another division would give other shares.", "zero_of_the_shifts": "The blank only adds HfO₂ to HfO₂, which should shift nothing, yet its vacuum step lies 0.26 ± 0.05 V from that of the stack with no layer, for an unknown cause. So the zero of these shifts is unsure by about that much, and those from the blank were mostly more negative than the measured ones. This layer's mean shift is negative from the blank and positive from the stack with no layer, so the calculation doesn't show which way it moves a threshold.", "threshold_shift_of_all_cells_V": {"mean": -0.226, "standard_error": 0.074, "cells": 128, "mean_from_the_stack_with_no_layer": 0.039}, "r2SCAN": {"vacuum_step_hafnia_less_silica_eV": 0.173, "slab_gap_eV": 2.225, "highest_filled_state_shares": {"O": 0.96, "Si": 0.0, "Hf": 0.04, "Y": 0.0, "Mo": 0.0}, "lowest_empty_state_shares": {"O": 0.37, "Si": 0.0, "Hf": 0.03, "Y": 0.01, "Mo": 0.59}, "threshold_shift_V": -1.796, "largest_force_left_eV_per_angstrom": 0.09, "dopants": {"Mo": {"effective_coordination_number": 4.16, "oxygen_bond_angstrom": 1.796, "share_of_its_oxygens_on_Si": 0.0, "share_of_its_oxygens_on_Hf": 0.53}, "Y": {"effective_coordination_number": 5.34, "oxygen_bond_angstrom": 2.252, "share_of_its_oxygens_on_Si": 0.2, "share_of_its_oxygens_on_Hf": 0.55}}, "Si_O_Si_bridges": 46, "oxygens_on_one_Si": 4, "O_O_bonds": 0}, "structure_from_the_learned_potentials": {"cell_angstrom": [10.5, 10.5, 30.0], "elements": "O Si O Si O O O Si Si Si Si O O O O O O O Si O O O O O O O O Si Si O O O Si Si Si Si O O O O O Si O Si Si O O Si O O O Si Si Si O O Si O O O O O O O O O O Si Si O O Si O O O O Hf O Hf O Hf O O O O O O O Hf O O O O Hf O Hf Hf Hf Hf Hf O O O O O O O O Hf Hf O O O O O O O O Hf Hf O O Hf O Hf O O Hf O Hf O Hf O O Hf O Hf O Hf Hf O Hf O O O Y Mo O O Mo O O Y O O O O O O O O Mo Y Y O O Mo O O O", "tags": "11100011011101111000110011011101001011001111000111100000000100000100000112211211111112122112122122112222121111211122211212222222211211212212112211111111111111111111111111", "positions_angstrom": [[0.711, 0.515, 15.12], [3.572, 1.939, 12.146], [6.564, 2.431, 9.954], [8.991, 2.382, 6.385], [5.299, 9.043, 7.285], [9.316, 6.219, 5.299], [2.47, 0.821, 12.743], [8.916, 0.885, 11.497], [4.609, 7.704, 7.867], [0.92, 5.452, 10.289], [6.395, 2.426, 11.562], [1.805, 0.003, 10.332], [9.418, 9.768, 7.647], [10.456, 1.288, 11.887], [7.19, 5.526, 10.036], [2.197, 6.624, 10.396], [4.263, 5.196, 9.571], [3.86, 3.095, 8.173], [1.38, 1.75, 6.744], [6.755, 5.609, 5.292], [4.548, 0.772, 18.305], [4.472, 7.763, 9.485], [10.026, 8.776, 5.298], [5.055, 3.831, 6.033], [6.004, 3.968, 11.944], [8.772, 1.053, 9.897], [8.08, 2.36, 7.739], [3.838, 6.554, 10.367], [10.456, 6.116, 12.966], [9.583, 7.219, 12.046], [10.437, 7.407, 7.497], [7.779, 1.821, 12.195], [5.292, 5.45, 5.965], [2.692, 6.386, 6.316], [2.713, 0.998, 9.43], [8.342, 5.941, 8.925], [4.869, 6.293, 11.631], [9.93, 5.672, 9.563], [0.071, 2.704, 6.658], [8.96, 0.892, 5.681], [1.772, 4.247, 9.592], [1.238, 0.285, 11.802], [0.673, 5.149, 11.846], [9.883, 8.679, 11.532], [9.948, 10.167, 6.149], [8.339, 5.241, 7.484], [8.464, 3.611, 5.466], [7.526, 1.534, 8.99], [8.735, 9.801, 11.843], [0.716, 9.33, 12.334], [5.158, 1.542, 12.152], [4.161, 2.634, 6.651], [5.199, 0.071, 7.799], [8.218, 5.172, 5.865], [0.951, 0.298, 6.146], [2.693, 2.35, 5.979], [10.4, 7.28, 5.866], [2.547, 5.174, 7.409], [3.906, 0.121, 8.778], [10.239, 8.696, 9.945], [8.208, 7.57, 8.766], [5.4, 6.366, 7.332], [3.919, 6.022, 5.282], [6.625, 0.3, 8.507], [1.715, 1.569, 8.308], [3.206, 2.085, 10.567], [4.995, 1.237, 6.673], [9.597, 8.398, 8.497], [3.162, 4.442, 8.737], [3.12, 7.67, 7.21], [1.366, 6.71, 5.465], [6.384, 5.535, 11.47], [3.254, 6.2, 14.822], [1.873, 9.684, 24.714], [1.874, 6.186, 24.718], [5.876, 6.113, 21.022], [8.597, 8.165, 17.141], [1.871, 2.684, 24.714], [7.212, 3.199, 16.719], [5.401, 9.172, 16.297], [5.094, 0.889, 20.362], [7.112, 7.584, 18.292], [6.485, 3.829, 18.38], [10.009, 7.646, 18.578], [0.744, 4.15, 15.54], [4.278, 4.436, 22.704], [1.744, 7.973, 19.907], [9.527, 4.442, 22.703], [3.024, 7.935, 24.29], [3.194, 10.472, 20.44], [4.588, 7.946, 19.428], [9.531, 7.934, 22.705], [5.768, 6.74, 14.792], [3.02, 0.934, 24.287], [6.799, 0.937, 22.901], [1.452, 8.093, 17.881], [0.438, 9.684, 23.184], [5.688, 6.186, 23.189], [6.527, 7.822, 20.098], [10.082, 7.991, 20.552], [9.524, 0.941, 22.702], [1.553, 4.436, 22.9], [9.564, 9.688, 24.652], [9.562, 2.688, 24.654], [2.866, 8.33, 16.4], [9.566, 6.186, 24.66], [3.628, 0.777, 15.593], [3.554, 3.77, 15.957], [3.44, 8.542, 20.789], [9.816, 4.362, 20.578], [6.803, 4.437, 22.898], [1.366, 10.125, 18.142], [0.152, 8.701, 16.387], [6.492, 4.127, 15.097], [4.274, 0.936, 22.704], [7.125, 6.186, 24.717], [4.315, 9.687, 24.662], [10.452, 4.342, 18.564], [6.69, 4.29, 20.303], [8.27, 0.936, 24.286], [3.584, 4.146, 18.812], [4.315, 6.183, 24.657], [8.274, 7.935, 24.288], [1.558, 7.935, 22.898], [3.02, 4.434, 24.288], [7.122, 2.688, 24.715], [6.805, 7.934, 22.9], [5.684, 2.687, 23.188], [7.124, 9.684, 24.715], [8.599, 0.745, 20.554], [9.048, 2.226, 16.703], [5.686, 9.685, 23.189], [5.513, 2.714, 21.055], [5.556, 9.54, 21.123], [0.435, 2.686, 23.185], [8.247, 5.567, 20.162], [8.272, 4.436, 24.288], [1.549, 0.935, 22.897], [10.316, 0.352, 16.982], [0.437, 6.187, 23.188], [8.682, 4.656, 16.424], [7.801, 5.737, 14.608], [4.28, 7.941, 22.707], [4.312, 2.685, 24.656], [0.908, 7.009, 13.855], [2.019, 2.258, 15.058], [4.258, 7.61, 15.269], [1.898, 6.02, 17.522], [3.315, 3.134, 13.19], [10.282, 3.681, 16.924], [0.998, 2.225, 17.176], [9.457, 5.15, 13.751], [1.315, 0.968, 19.938], [6.902, 0.765, 19.632], [8.492, 10.072, 16.992], [8.37, 7.377, 15.389], [8.276, 9.023, 20.49], [9.78, 0.94, 19.057], [0.228, 6.134, 21.115], [7.159, 6.078, 12.721], [0.479, 2.711, 21.045], [3.385, 5.022, 17.36], [4.624, 4.676, 14.122], [1.437, 8.896, 14.618], [8.258, 2.95, 20.652], [3.784, 8.679, 13.978], [4.973, 0.348, 16.631], [0.264, 9.833, 21.087], [6.298, 1.435, 16.168], [4.659, 6.191, 17.139]]}, "structure_after_r2SCAN": {"cell_angstrom": [10.5, 10.5, 30.0], "elements": "O Si O Si O O O Si Si Si Si O O O O O O O Si O O O O O O O O Si Si O O O Si Si Si Si O O O O O Si O Si Si O O Si O O O Si Si Si O O Si O O O O O O O O O O Si Si O O Si O O O O Hf O Hf O Hf O O O O O O O Hf O O O O Hf O Hf Hf Hf Hf Hf O O O O O O O O Hf Hf O O O O O O O O Hf Hf O O Hf O Hf O O Hf O Hf O Hf O O Hf O Hf O Hf Hf O Hf O O O Y Mo O O Mo O O Y O O O O O O O O Mo Y Y O O Mo O O O", "tags": "11100011011101111000110011011101001011001111000111100000000100000100000112211211111112122112122122112222121111211122211212222222211211212212112211111111111111111111111111", "positions_angstrom": [[0.798, 0.475, 15.112], [3.595, 1.926, 12.142], [6.568, 2.426, 9.946], [8.991, 2.382, 6.385], [5.299, 9.043, 7.285], [9.316, 6.219, 5.299], [2.51, 0.789, 12.718], [8.935, 0.891, 11.493], [4.609, 7.704, 7.867], [0.933, 5.459, 10.279], [6.406, 2.417, 11.556], [1.801, 0.006, 10.32], [9.418, 9.768, 7.647], [10.475, 1.294, 11.874], [7.194, 5.504, 10.014], [2.228, 6.617, 10.385], [4.271, 5.191, 9.562], [3.86, 3.095, 8.173], [1.38, 1.75, 6.744], [6.755, 5.609, 5.292], [4.728, 0.607, 18.315], [4.486, 7.757, 9.479], [10.026, 8.776, 5.298], [5.055, 3.831, 6.033], [6.004, 3.953, 11.929], [8.784, 1.055, 9.889], [8.08, 2.36, 7.739], [3.871, 6.547, 10.374], [10.53, 6.136, 12.976], [9.626, 7.234, 12.074], [10.437, 7.407, 7.497], [7.799, 1.831, 12.183], [5.292, 5.45, 5.965], [2.692, 6.386, 6.316], [2.714, 1.001, 9.434], [8.342, 5.941, 8.925], [4.923, 6.296, 11.615], [9.938, 5.68, 9.553], [0.071, 2.704, 6.658], [8.96, 0.892, 5.681], [1.771, 4.244, 9.58], [1.253, 0.287, 11.8], [0.691, 5.157, 11.83], [9.903, 8.689, 11.541], [9.948, 10.167, 6.149], [8.339, 5.241, 7.484], [8.464, 3.611, 5.466], [7.533, 1.53, 8.993], [8.747, 9.807, 11.83], [0.731, 9.339, 12.328], [5.178, 1.515, 12.128], [4.161, 2.634, 6.651], [5.199, 0.071, 7.799], [8.218, 5.172, 5.865], [0.951, 0.298, 6.146], [2.693, 2.35, 5.979], [10.4, 7.28, 5.866], [2.547, 5.174, 7.409], [3.906, 0.121, 8.778], [10.241, 8.69, 9.944], [8.208, 7.57, 8.766], [5.4, 6.366, 7.332], [3.919, 6.022, 5.282], [6.625, 0.3, 8.507], [1.715, 1.569, 8.308], [3.216, 2.09, 10.562], [4.995, 1.237, 6.673], [9.597, 8.398, 8.497], [3.162, 4.442, 8.737], [3.12, 7.67, 7.21], [1.366, 6.71, 5.465], [6.423, 5.518, 11.475], [3.346, 6.14, 14.827], [2.104, 9.442, 24.719], [2.105, 5.944, 24.723], [6.088, 5.878, 21.035], [8.751, 8.077, 17.16], [2.102, 2.442, 24.72], [7.344, 3.103, 16.695], [5.534, 9.084, 16.24], [5.295, 0.649, 20.382], [7.293, 7.431, 18.296], [6.678, 3.645, 18.396], [10.184, 7.508, 18.559], [0.879, 4.102, 15.544], [4.509, 4.194, 22.71], [1.927, 7.812, 19.878], [9.758, 4.2, 22.709], [3.254, 7.693, 24.295], [3.412, 10.217, 20.439], [4.775, 7.683, 19.447], [9.762, 7.692, 22.71], [5.859, 6.681, 14.709], [3.251, 0.693, 24.292], [7.03, 0.695, 22.906], [1.595, 8.008, 17.878], [0.668, 9.442, 23.19], [5.919, 5.944, 23.194], [6.73, 7.598, 20.117], [10.279, 7.754, 20.556], [9.755, 0.699, 22.707], [1.784, 4.194, 22.905], [9.795, 9.446, 24.658], [9.793, 2.447, 24.66], [3.008, 8.267, 16.372], [9.797, 5.944, 24.665], [3.701, 0.677, 15.63], [3.695, 3.686, 15.997], [3.64, 8.285, 20.804], [10.027, 4.148, 20.593], [7.034, 4.196, 22.904], [1.553, 10.041, 18.116], [0.287, 8.647, 16.387], [6.602, 4.059, 15.086], [4.505, 0.694, 22.71], [7.356, 5.944, 24.723], [4.546, 9.445, 24.667], [10.623, 4.255, 18.558], [6.891, 4.066, 20.339], [8.5, 0.695, 24.291], [3.813, 4.16, 18.859], [4.546, 5.942, 24.663], [8.505, 7.693, 24.294], [1.789, 7.694, 22.904], [3.251, 4.192, 24.294], [7.352, 2.446, 24.721], [7.036, 7.693, 22.906], [5.915, 2.445, 23.193], [7.355, 9.443, 24.72], [8.795, 0.543, 20.588], [9.171, 2.159, 16.722], [5.917, 9.443, 23.194], [5.721, 2.474, 21.055], [5.756, 9.288, 21.127], [0.666, 2.444, 23.19], [8.457, 5.348, 20.178], [8.503, 4.195, 24.293], [1.78, 0.693, 22.903], [10.439, 0.277, 17.022], [0.668, 5.945, 23.194], [8.8, 4.587, 16.42], [7.878, 5.694, 14.627], [4.511, 7.7, 22.712], [4.542, 2.444, 24.662], [1.038, 7.027, 13.801], [2.121, 2.203, 15.131], [4.36, 7.56, 15.215], [2.081, 5.964, 17.514], [3.362, 3.106, 13.197], [10.402, 3.629, 16.918], [1.1, 2.159, 17.17], [9.561, 5.165, 13.784], [1.52, 0.719, 20.019], [7.101, 0.514, 19.668], [8.618, 9.985, 17.045], [8.44, 7.336, 15.394], [8.473, 8.783, 20.513], [9.974, 0.768, 19.092], [0.46, 5.907, 21.113], [7.269, 6.006, 12.692], [0.702, 2.498, 21.044], [3.57, 4.972, 17.383], [4.707, 4.599, 14.186], [1.56, 8.905, 14.626], [8.466, 2.727, 20.685], [3.857, 8.609, 13.916], [5.091, 0.25, 16.617], [0.453, 9.598, 21.096], [6.382, 1.367, 16.126], [4.858, 6.099, 17.068]]}, "run_times": ["melt and quench of 2 cells with the learned potential PET-MAD, 64 runs (170 atoms): 2,051 to 5,493 s each on 4 vCPUs (AMD EPYC, Intel Xeon).", "r²SCAN relaxation, 128 runs (170 atoms): 131 to 1,350 s each on 16 vCPUs (AMD EPYC, Intel Xeon).", "HSE06 single point, 4 runs (170 atoms): 487 to 845 s each on 16 vCPUs (AMD EPYC, Intel Xeon)."]}